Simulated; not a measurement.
{"formula": "Ni3Cu4Zn", "space_group": "C2/m", "property": "altermagnetism and spin splitting", "method": {"name": "r²SCAN", "program": "dft", "known_error": "Its classing of a given order agreed with a second analysis for all 137 antiferromagnets in our tests, so it is as sure as the calculated order and structure."}, "caution": "The crystal's structure or ground state is in some doubt; see the notes after the results.", "values": {"is_altermagnet": false, "largest_spin_moment_within_a_sphere_μB": 0.3}, "structure": {"cell": {"a": 16.433, "b": 2.524, "c": 4.33, "beta": 94.83}, "sites": [["Ni", "2a", 0, 0, 0], ["Ni", "4i", 0.377, 0, 0.125], ["Cu", "4i", 0.1266, 0, 0.3716], ["Cu", "4i", 0.2484, 0, 0.7528], ["Zn", "2d", 0, 0.5, 0.5]], "relaxed_in": "r²SCAN", "starting_structure": "a calculated one from the Alexandria database"}, "ground_state": {"method": "r²SCAN", "program": "dft", "energy_above_hull_meV_per_atom": 39, "magnetic_order": "antiferromagnetic", "kind_of_order_is_decided_in_this_method": false}, "notes_on_the_results": {"notes": ["In the calculated order, spins are parallel out to 4.27 Å, and opposed in all of the Ni1–Ni2 pairs at 4.33 Å and in all of the Ni1–Ni1 pairs at 4.33 Å. An element's sites are numbered as they come in the structure. The real crystal's pattern can be another.", "It isn't an altermagnet, since a translation takes one spin's atoms to the other's, which makes the two spins' bands the same at every k-point. None of the orders that were searched is one.", "The remaining notes are on the crystal's structure and ground state.", "The magnetic order is undecided, since the lowest states are too close to rank with confidence. Only some starts reach its moments, and DFT often gives such a metal moments that the real one lacks, so this one's may not be real."]}}